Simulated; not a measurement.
{"formula": "FrZnSbTe3", "space_group": "Cmcm", "property": "orbital make-up of the electronic states", "method": {"name": "r²SCAN+rVV10, with Löwdin's projections of the states", "program": "our DFT code", "known_error": "In our tests on 61 crystals, our DFT code and VASP agreed within 0.05 eV on a centre and 1 point on a share nine times in ten, but another choice of orbitals often changes a share by 10 to 60% of itself, and typically moves a centre by 0.1 eV, or by 0.3 for an early metal's d and 0.7 for a metal's p."}, "notes": ["Our DFT code projects the states on free atoms' orbitals, made orthogonal by Löwdin's method, and our own script averages over energy, so counts and shares are approximate.", "A shell's centre is the mean energy of the middle 80% of its filled states, over all its element's atoms, and its marks are the means around their 10% and 90% points. Its count includes its share of the bonds, so a formally empty shell has one too.", "In our tests against measurement (in arXiv:1505.05245 and arXiv:2007.11150), r²SCAN put the d states of Zn and Cd 1.6 to 3.2 eV too high.", "Energies are from the Fermi level, and states are counted down to −17 eV. A shell may have gaps between its marks, so its centre is a mean and needn't be a level. Weight in a distant band can pull a mark far out, and the centre too.", "Densities of states are of both spins, and are converged to about 5%, except beside narrow peaks and in dips. Those at the Fermi level are averaged over about 0.1 eV, so beside a steep edge they take in its tail.", "The empty d shell of Fr isn't projected on, though those of Ca, Sr and Ba are. So the other atoms' figures take in part of that weight, and can read up to about a fifth higher than they would beside one of those three.", "The rest of the states lies in shells that aren't named, such as most elements' outer s, or in no orbital, as between the atoms. Most metals' empty p shells aren't projected on, so their neighbours' counts and shares take in part of that weight.", "These states are calculated without spin–orbit coupling, which would split Sb 5p and Te 5p.", "The remaining notes are on the crystal's structure and ground state.", "Nearly all the compounds of Fr from which the hull is built are copies of like elements' compounds, so a missing competing phase is likelier than usual."], "caution": "The crystal's structure or ground state is in some doubt; see the notes after the results.", "values": {"filled_shells": {"Zn 3d": {"electrons_per_atom": 10.0, "centre_eV": -7.03, "lower_mark_eV": -7.2, "upper_mark_eV": -6.9}, "Sb 5s": {"electrons_per_atom": 1.9, "centre_eV": -8.78, "lower_mark_eV": -12.3, "upper_mark_eV": -1.7}, "Sb 5p": {"electrons_per_atom": 2.7, "centre_eV": null, "lower_mark_eV": null, "upper_mark_eV": -2.1}, "Te 5s": {"electrons_per_atom": 1.9, "centre_eV": -10.88, "lower_mark_eV": -12.1, "upper_mark_eV": -7.1}, "Te 5p": {"electrons_per_atom": 4.7, "centre_eV": -2.21, "lower_mark_eV": -5.1, "upper_mark_eV": -0.9}}, "states_at_the_fermi_level_per_eV_per_atom": 0.021, "mean_states_per_eV_per_atom_in_ranges_from_the_fermi_level": {"−1.5 to 0 eV": 0.7, "−0.3 to 0 eV": 0.069, "0 to 0.3 eV": 0.024, "0 to 1.5 eV": 0.07}, "shares_at_the_fermi_level_percent": {"Te 5p": 48, "Sb 5p": 28, "Sb 5s": 11, "Te 5s": 2, "the rest": 10}, "states_at_the_fermi_level_per_eV_per_atom_of_its_element": {"Zn 3d": 0.0, "Sb 5s": 0.014, "Sb 5p": 0.036, "Te 5s": 0.001, "Te 5p": 0.02}}, "structure": {"cell": {"a": 4.4, "b": 16.868, "c": 11.648}, "sites": [["Fr", "4c", 0, 0.2592, 0.25], ["Zn", "4c", 0, 0.5469, 0.25], ["Sb", "4a", 0, 0, 0], ["Te", "4c", 0, 0.9513, 0.25], ["Te", "8f", 0, 0.3777, 0.5511]], "relaxed_in": "r²SCAN+rVV10", "starting_structure": "a guess, made by putting other elements into another crystal's structure, with its cell estimated from like compounds, by learned potentials and a fit to DFT's volumes"}, "ground_state": {"method": "r²SCAN+rVV10", "program": "our DFT code", "energy_above_hull_meV_per_atom": 0, "magnetic_order": "none"}, "notes_on_the_results": {"notes": ["Part of Sb 5p lies far down, among the s bands, which pull its lower mark down to −10.0 eV, and can pull its centre too, which comes out at −4.06 eV, so neither is given as a value.", "Within 1.5 eV of the Fermi level the density of states, per eV and atom and averaged over about 0.1 eV, is highest (1.59) at −1.25 eV. It stays above half of that from −1.68 to −0.93 eV, which reaches beyond those 1.5 eV. Within 1.5 eV of the Fermi level it is lowest (0.015) at +0.05 eV.", "The remaining notes are on the crystal's structure and ground state.", "The ground state's bands, in r²SCAN+rVV10, touch or overlap only slightly, and that functional can close a real gap."]}, "run_times": {"this_property": ["Our DFT code, r²SCAN+rVV10 single point with density of states (12 atoms, 192 k-points, 1,536-point k-mesh for the density of states): 2.8 min on 16 vCPUs (Intel Xeon)."]}}